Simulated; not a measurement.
{"formula": "CH2CoO3", "space_group": "R-3", "property": "dielectric response", "method": {"name": "r²SCAN+U+rVV10 (U = 2.3 eV on Co) finite displacements for the vibrations and the Born charges, by forces and Berry phases, and HSE06 perturbation theory for the electronic permittivity, at 0 K, in its magnetic order and averaged over that order's domains", "program": "dft", "known_error": "In our tests of this method on magnetic insulators in which HSE06 gave a value, most of them with a U, the electronic permittivity was typically 5% from the measured one (12 crystals, whose mean errors reached 10%), and the static one typically 7% (15, many measured at room temperature, whose mean errors reached 21%), but no tested crystal was molecular or hydrogen-bonded."}, "notes": ["Perturbation theory here doesn't take r²SCAN with spin, so the electronic permittivity is HSE06's, on the same structure.", "Harmonic stretches of bonds to H lie several per cent above the real ones.", "Any group that turns in the real crystal, and would add to the static permittivity, is held here in one orientation.", "The indices and the reflectance, at normal incidence, hold well below the gap and above the vibrations, and the polarisability is by Clausius and Mossotti's relation. A single permittivity is a mean over directions, and the single index and the reflectance follow from the mean electronic permittivity. The principal indices are listed lowest first, and the birefringence is their spread.", "Tensors have x along a and y in the plane of a and b, and a Born tensor is that of the atom at its site's listed position, with a row for each direction of the field. An element's sites are numbered in the structure's order.", "The listed frequencies are harmonic, at Γ and transverse, with each degenerate set given once. Stability away from Γ wasn't calculated.", "The remaining notes are on the crystal's structure and ground state.", "In our tests on oxides, the gap in r²SCAN with a U missed measured ones by 0.5 eV on average, and was about as often too wide as too narrow.", "r²SCAN+U+rVV10 can choose the wrong magnetic order, or give one to a crystal that really has none."], "caution": "The crystal's structure or ground state is in some doubt; see the notes after the results.", "values": {"static_permittivity": 4.26, "electronic_permittivity": 2.53, "ionic_permittivity": 1.73, "refractive_index": 1.59, "principal_refractive_indices": [1.578, 1.578, 1.615], "birefringence": 0.037, "reflectance_below_the_gap": 0.052, "electronic_polarisability_Å3_per_formula_unit": 5.99, "static_permittivity_tensor": [[4.14, 0, 0], [0, 4.14, 0], [0, 0, 4.52]], "electronic_permittivity_tensor": [[2.49, 0, 0], [0, 2.49, 0], [0, 0, 2.61]], "born_charges_e": [{"site": "Co", "mean": 2.08, "tensor": [[2.28, 0.1, 0.08], [0.12, 1.98, -0.18], [-0.12, -0.02, 1.98]]}, {"site": "H1", "mean": -0.01, "tensor": [[0.08, -0.09, -0.06], [-0.08, -0.21, 0.01], [-0.04, 0.01, 0.09]]}, {"site": "H2", "mean": 0.47, "tensor": [[0.4, -0.16, -0.14], [-0.13, 0.47, 0.21], [-0.2, 0.27, 0.55]]}, {"site": "C", "mean": 1.6, "tensor": [[1.31, 0.08, 1.37], [-0.03, 1.22, -0.5], [1.45, -0.35, 2.27]]}, {"site": "O1", "mean": -1.36, "tensor": [[-1.02, 0.31, -0.73], [0.08, -1.36, 0.41], [-0.69, 0.83, -1.68]]}, {"site": "O2", "mean": -1.34, "tensor": [[-1.69, -0.11, 0.02], [-0.17, -1.09, -0.05], [0.08, -0.05, -1.24]]}, {"site": "O3", "mean": -1.44, "tensor": [[-1.37, 0.14, 0.21], [0.46, -0.99, -0.81], [0.67, -0.6, -1.96]]}], "infrared_active_frequencies_cm-1": [100, 114, 116, 138, 157, 173, 187, 198, 219, 222, 237, 254, 260, 267, 306, 333, 338, 349, 402, 405, 474, 501, 779, 781, 805, 821, 985, 998, 1067, 1068, 1360, 1364, 1396, 1399, 1592, 1597, 2957, 2958, 3632, 3632], "permittivity_that_each_adds": [0.04, 0.01, 0.01, 0.0, 0.02, 0.08, 0.03, 0.06, 0.04, 0.16, 0.01, 0.02, 0.25, 0.09, 0.15, 0.07, 0.09, 0.1, 0.05, 0.03, 0.0, 0.15, 0.02, 0.01, 0.03, 0.0, 0.03, 0.0, 0.0, 0.0, 0.01, 0.02, 0.0, 0.0, 0.04, 0.08, 0.0, 0.0, 0.01, 0.01], "other_optical_frequencies_cm-1": [98, 99, 119, 136, 140, 159, 165, 178, 200, 203, 215, 227, 253, 256, 276, 279, 304, 311, 333, 346, 385, 406, 444, 508, 776, 787, 810, 817, 980, 996, 1062, 1063, 1377, 1381, 1395, 1399, 1574, 1634, 2961, 2965, 3631, 3633], "highest_polar_longitudinal_frequency_cm-1": 3644}, "structure": {"cell": {"a": 11.57, "c": 11.535}, "sites": [["Co", "18f", 0.0579, 0.2121, 0.4127], ["H", "18f", 0.0763, 0.8775, 0.8359], ["H", "18f", 0.0643, 0.2518, 0.6401], ["C", "18f", 0.0045, 0.2276, 0.1589], ["O", "18f", 0.0007, 0.298, 0.0787], ["O", "18f", 0.0484, 0.1761, 0.5924], ["O", "18f", 0.0673, 0.4946, 0.903]], "relaxed_in": "r²SCAN+U+rVV10 (U = 2.3 eV on Co)", "starting_structure": "a measured one from the Crystallography Open Database"}, "ground_state": {"method": "r²SCAN+U+rVV10", "program": "dft", "energy_above_hull_meV_per_atom": 87, "magnetic_order": "ferrimagnetic", "kind_of_order_is_decided_in_this_method": false}, "notes_on_the_results": {"notes": ["Of the 1.73 that the ions add to the mean permittivity, 0.25 comes from the vibration at 260 cm⁻¹ (kinetic energy 55% O, 19% Co and 17% C), 0.16 from that at 222 cm⁻¹ (58% O, 22% C and 15% Co) and 0.15 from that at 501 cm⁻¹ (88% O). The polar vibrations' mean frequency, weighted by what each adds and taken over inverse squares, is 291 cm⁻¹. That leaves out those under 173 cm⁻¹, which together add only 0.08.", "The lowest optical vibration's kinetic energy is 58% O, 22% Co and 17% C, and the highest one's 94% H.", "The structure's symmetry forbids piezoelectricity.", "For comparison, the crystal was relaxed again and calculated wholly in PBEsol, with a U of 3.32 eV on Co, without dispersion forces. Its volume there is 1.5% larger. Its gap on the k-mesh is then 2.76 eV. That gives a mean electronic permittivity of 2.82 and a static one of 4.66, with the lowest vibration at 94 cm⁻¹. That relaxation, and any run in PBEsol with phonons or Berry phases, count in this record's times, but not in its values.", "The remaining notes are on the crystal's structure and ground state.", "The lowest calculated mixture of competing phases rests on the fitted energy of Co, with which that metal's compounds are usually off by 0.1 eV for each of its atoms, and seldom by over 0.3. Alloys and other metal-rich compounds of Co are left out in r²SCAN+U+rVV10, and one of them might lower the mixture.", "The magnetic order is undecided, since the lowest states are too close to rank with confidence."]}, "run_times": {"this_property": ["r²SCAN+U+rVV10 finite-difference Γ-point phonons with their ground state (42 atoms, 3×3×3 k-mesh, spin-polarised): 55 min on 16 vCPUs (AMD EPYC).", "r²SCAN+U+rVV10 single point with Berry-phase polarisation, 127 runs (42 atoms, 3×3×3 k-mesh, spin-polarised): 15 to 93 s each on 16 vCPUs, summing to 65 min.", "HSE06 single point (42 atoms, 2×2×2 k-mesh, spin-polarised): 55 s on 16 vCPUs (AMD EPYC).", "HSE06 DFPT permittivity and Born charges with their ground state (42 atoms, 2×2×2 k-mesh, further k-points of its own for the field's response, spin-polarised): 6.1 min on 32 vCPUs (Intel Xeon).", "PBEsol+U single point, 3 runs (42 atoms, spin-polarised): from 14 s (3×3×3 k-mesh) to 38 s (96 k-points) on 16 vCPUs (AMD EPYC), summing to 66 s.", "PBEsol+U search for the lowest filling of the orbitals (42 atoms, 2×2×2 k-mesh, spin-polarised, light settings): 3.0 min on 4 vCPUs (AMD EPYC).", "PBEsol+U relaxation (42 atoms, 3×3×3 k-mesh, spin-polarised, 6 steps): 26 s on 16 vCPUs (AMD EPYC).", "PBEsol+U single point with band energies, 2 runs (42 atoms, 96 k-points, spin-polarised): 28 s (bands at 37 k-points) and 51 s (bands at 70 k-points) on 16 vCPUs (AMD EPYC).", "PBEsol+U DFPT Γ-point phonons, permittivity and Born charges with their ground state (42 atoms, 36 k-points, 4×4×4 k-mesh for the field's response in a reduced basis, spin-polarised): 3.5 h on 16 vCPUs (AMD EPYC).", "Together these used 92 vCPU-hours."]}}